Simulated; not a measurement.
{"formula": "MnWO4", "space_group": "P2/c", "property": "the electronic and static permittivities, Born charges and optical vibrations at Γ", "method": {"name": "the dielectric response, starting from the crystal as relaxed in r²SCAN+rVV10", "program": "our DFT code", "run_in": "PBEsol+U", "as_run": ["Perturbation theory here doesn't take r²SCAN+rVV10 with spin, so the crystal was relaxed again in PBEsol+U, with a U of 3.9 eV on Mn and 6.2 eV on W. Its cell is then 3.2% larger, and its gap on the k-mesh is 2.69 eV."], "in_general": "Perturbation theory gives the electronic permittivity and Born charges, without dispersion corrections. Where it can't take the ground state's functional, the crystal is relaxed in another. Harmonic vibrations give the ions' part. Against measurements, r²SCAN's electronic permittivity was typically 5% off (HSE06's 2%), at worst 31% high or 66% low, and the top frequency 3%. Across 120 crystals, r²SCAN's static permittivity was typically 4% off below 20, and 21% above. Our DFT code gives the electrons' response and force constants. A repeat uses VASP. Our own scripts take slopes where VASP gives only forces or Berry phases, impose symmetry and sum rules, find the modes, and apply Gonze and Lee's formulas.", "caveats": ["In our tests on other crystals, without a U, PBEsol's electronic permittivity was typically 10% above measurement, and more at narrow gaps."]}, "notes": ["Our DFT code calculated the response to a field and the vibrations at Γ by perturbation theory in PBEsol+U, for the relaxed crystal, in its magnetic order."], "values": {"electronic_permittivity": 5.24, "static_permittivity": 16.2, "refractive_index": 2.288, "birefringence": 0.167, "lowest_optical_vibration_at_Γ_in_cm⁻¹": 91, "highest_vibration_at_Γ_without_the_longitudinal_shift_in_cm⁻¹": 861, "highest_vibration_at_Γ_with_the_longitudinal_shift_in_cm⁻¹": 870}, "structure": {"cell": {"a": 4.756, "b": 5.717, "c": 4.97, "beta": 91.02}, "sites": [["Mn", "2e", 0, 0.1796, 0.25], ["W", "2f", 0.5, 0.6807, 0.25], ["O", "4g", 0.2454, 0.1235, 0.6017], ["O", "4g", 0.2856, 0.3958, 0.0592]], "relaxed_in": "r²SCAN+rVV10", "starting_structure": "a measured one from the Crystallography Open Database"}, "notes_on_the_results": {"notes": ["Perturbation theory here doesn't take r²SCAN+rVV10 with spin, so the crystal was relaxed again in PBEsol+U, with a U of 3.9 eV on Mn and 6.2 eV on W. Its cell is then 3.2% larger, and its gap on the k-mesh is 2.69 eV. In our tests on other crystals, without a U, PBEsol's electronic permittivity was typically 10% above measurement, and more at narrow gaps.", "Electronic permittivity ε∞, with the ions held: 4.91 along b, and from 5.13 to 5.67 in the plane of a and c, with a mean of 5.24. Well below the gap and above the vibrations, the mean gives a refractive index of 2.288, and the birefringence is 0.167.", "Born charges in e, as means over directions: Mn +2.85 (principal values +2.62, +2.62 and +3.31), W +6.16 (principal values +5.20, +5.83 and +7.45), O1 −2.15 (principal values −4.02, −1.45 and −0.97), O2 −2.35 (principal values −3.78, −2.29 and −0.99).", "Static permittivity, with the ions free and the cell held: 13.5 along b, and from 15.2 to 19.9 in the plane of a and c, with a mean of 16.2. Of the 11.0 that the ions add to the mean, 2.72 comes from the vibration at 266 cm⁻¹ (kinetic energy 83% O), 1.33 from that at 190 cm⁻¹ (72% Mn and 18% O) and 1.20 from that at 170 cm⁻¹ (81% Mn and 14% W). The lowest vibration that adds 0.1 or more is at 145 cm⁻¹ (48% O and 43% Mn), and adds 0.87. The polar vibrations' mean frequency, weighted by what each adds and taken over inverse squares, is 236 cm⁻¹.", "Optical vibrations at Γ, without the longitudinal shift, run from 91 to 861 cm⁻¹, and number 33. The lowest one's kinetic energy is 81% W and 11% Mn, and the highest one's 96% O. With the field that a long polar wave brings, the highest frequency in any direction is 870 cm⁻¹."]}, "run_times": {"this_calculation": ["Our DFT code, PBEsol+U single point (24 atoms, 36 k-points, spin-polarised): 39 s on 4 vCPUs (Intel Xeon).", "Our DFT code, PBEsol+U single point (24 atoms, 144 k-points, spin-polarised): 66 s on 16 vCPUs (Intel Xeon).", "Our DFT code, PBEsol+U relaxation (24 atoms, 36 k-points, spin-polarised, 6 steps): 32 s on 16 vCPUs (AMD EPYC).", "Our DFT code, PBEsol+U single point with band energies, 3 runs (24 atoms, 144 k-points, spin-polarised): from 34 s (bands at 35 k-points) to 66 s (bands at 20 k-points) on 16 vCPUs (Intel Xeon), summing to 2.4 min.", "Our DFT code, PBEsol+U DFPT Γ-point phonons, permittivity and Born charges with their ground state (24 atoms, 75 k-points, 144-point k-mesh for the field's response in a reduced basis, spin-polarised): 44 min on 16 vCPUs (Intel Xeon).", "Together these used 13 vCPU-hours."]}}